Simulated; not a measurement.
{"formula": "Hf6PdSn2", "space_group": "P-62m", "property": "relaxed structure and formation energy", "method": {"name": "r²SCAN", "program": "dft", "known_error": "On alloys and other crystals with few anions or none in our tests, it missed measured formation enthalpies by 0.05 eV per atom and volumes by 1.5% on average. Its competing phases and elements may have used any of our builds. Put on one zero, their energies agreed within 0.13 meV per atom in nine of ten, but about one magnetic run in fifty ended in another state."}, "notes": ["A learned potential took the relaxation's first steps, and DFT finished it. No distortion of lower symmetry was looked for, except any that an order of spins or orbitals brings, so the crystal may be unstable against one.", "The values with spin–orbit coupling rest on a further run, with no atom moved. All the others leave it out.", "The hull is built from a list of measured and predicted phases of these elements, in the same method. Most of those were relaxed by a learned potential and then loosely by DFT, which in a few left the potential's cell as it was.", "In our tests the cohesive energies of 22 transition metals missed by 0.4 eV per atom on average, and a compound carries its elements' errors in proportion.", "The states at the Fermi level are averaged over about 0.1 eV.", "A label such as Hf1 counts that element's sites, in the structure's order.", "The formation energy is relative to hcp Hf, fcc Pd (ferromagnetic in r²SCAN, unlike the real metal; the moments lower that metal by about 10 meV per Pd atom) and grey Sn.", "Our list of phases has no other structure of this formula, so none was compared.", "r²SCAN puts grey tin, the reference for Sn, about 0.1 eV per atom too far below white tin, the metal (against the real difference in Mehl et al., arXiv:2010.07168). So a metal's formation energy can be about 0.1 eV too high for each Sn atom, as our fit to measured intermetallics also finds, with a wide scatter. That changes its energy above the hull only where elemental Sn is a competing phase."], "structure": {"cell": {"a": 7.94, "c": 3.495}, "sites": [["Hf", "3f", 0.398, 0, 0], ["Hf", "3g", 0.7444, 0, 0.5], ["Pd", "1a", 0, 0, 0], ["Sn", "2d", "1/3", "2/3", 0.5]], "relaxed_in": "r²SCAN", "before_relaxation": {"source": "a calculated one from the Alexandria database", "space_group": "P-62m", "cell": {"a": 7.976, "c": 3.499}, "sites": [["Hf", "3f", 0.3968, 0, 0], ["Hf", "3g", 0.7427, 0, 0.5], ["Pd", "1a", 0, 0, 0], ["Sn", "2d", "1/3", "2/3", 0.5]]}}, "values": {"formation_energy_eV_per_atom": -0.43, "energy_above_hull_meV_per_atom": 0, "cohesive_energy_eV_per_atom": 5.85, "band_gap_eV": 0.0, "states_at_fermi_level_per_eV_per_atom": 0.61, "unenhanced_sommerfeld_coefficient_mJ_per_K2_per_mol_of_atoms": 1.44, "density_g_per_cm3": 12.31, "volume_Å3_per_atom": 21.2, "magnetic_order": "none", "formation_energy_with_spin_orbit_eV_per_atom": -0.432, "band_gap_with_spin_orbit_eV": 0.0, "states_at_fermi_level_with_spin_orbit_per_eV_per_atom": 0.63, "dimensions_of_bonding": 3, "is_polar": false, "nearest_neighbours_Å": {"Hf–Pd": 2.68, "Hf–Sn": 2.99}, "neighbours": {"Hf1": "4 Sn at 2.99 Å, 1 Pd at 3.16 Å and 8 Hf (2 at 3.26, 4 at 3.28 and 2 at 3.50 Å)", "Hf2": "2 Pd at 2.68 Å (81° apart), 2 Sn at 3.00 Å and 10 Hf at 3.26 to 3.51 Å", "Pd": "9 Hf (6 at 2.68 and 3 at 3.16 Å)", "Sn": "9 Hf (6 at 2.99 and 3 at 3.00 Å) and 2 Sn at 3.50 Å"}, "shortest_distances_of_other_pairs_Å": {"Pd–Pd": 3.5}, "lowest_mixture_of_other_formulas": [{"formula": "Hf5Sn3", "space_group": "P6_3/mcm", "share_of_atoms": 0.593, "formation_energy_eV_per_atom": -0.433, "structure_is_from": "the Materials Project"}, {"formula": "Hf2Pd", "space_group": "I4/mmm", "share_of_atoms": 0.333, "formation_energy_eV_per_atom": -0.514, "structure_is_from": "the Materials Project"}, {"formula": "Hf", "share_of_atoms": 0.074}], "energy_above_that_mixture_meV_per_atom": -2}, "notes_on_the_results": {"notes": ["The relaxed crystal is itself among the listed phases, one from Alexandria.", "No lower state came from starting with parallel or opposed spins."]}, "run_times": {"relaxation_and_ground_state": ["The learned potential PET-MAD, first guess at the structure, which DFT may not use (9 atoms): 13 s on 4 vCPUs (AMD EPYC).", "r²SCAN single point, 10 runs (9 atoms): from 17 s (250 k-points, light settings) to 53 s (250 k-points, spin-polarised, light settings) on 4 vCPUs (AMD EPYC), summing to 5.3 min.", "r²SCAN single point, 2 runs (18 atoms, spin-polarised, light settings): 24 s (5×5×5 k-mesh) and 51 s (180 k-points) on 16 vCPUs (AMD EPYC).", "r²SCAN relaxation (9 atoms, 275 k-points, 6 steps): 41 s on 4 vCPUs (AMD EPYC).", "r²SCAN single point with band energies (9 atoms, 275 k-points, bands at 140 k-points): 18 s on 16 vCPUs (AMD EPYC).", "r²SCAN single point with density of states (9 atoms, 144 k-points, 1,152-point k-mesh for the density of states): 36 s on 4 vCPUs (AMD EPYC).", "r²SCAN+SOC single point with density of states (9 atoms, 144 k-points, 1,152-point k-mesh for the density of states): 45 s on 16 vCPUs (AMD EPYC).", "Together these used 64 vCPU-minutes."]}}